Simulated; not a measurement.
{"material": "amorphous As₃₀Te₅₆Se₁₄", "family": "selector and phase-change alloys", "design": {"base": "Te", "second": "As", "second_percent": 30, "third": "Se", "third_percent": 14, "fourth": null, "fourth_percent": 0}, "nominal_atomic_percent": {"As": 30.0, "Se": 14.0, "Te": 56.0}, "method": "One cell of this glass, which learned potentials quenched from the melt and DFT then relaxed. One cell's values scatter about the glass's. The melts were cooled under a load, which was chosen to bring six trial glasses near their measured densities. So fast a quench leaves more disorder than a real glass has, and the composition may really crystallise or unmix. VASP then calculated the cells in r²SCAN+rVV10 at one k-point, without spin. A cell counts as relaxed if no force is over 0.15 eV/Å. A learned potential proposes how the ions follow a strain or a field, and directions in which it slides are pinned. That can leave one cell's modulus a fifth too high. The moduli are Voigt's averages, an upper bound. Neighbours are counted within 0.4 Å of the sum of their covalent radii but not across four-membered rings, and their means are over the atoms. The mean bond length averages each kind of bond's median. The formation energy is from the elements' crystals and molecules, whose runs had their own cutoff and k-meshes, with no correction. The electrons' responses are plain r²SCAN's. The spectrum is of independent electrons on a finer mesh, with the empty bands raised by HSE06's shift. Tauc's line is fitted where α is 100,000 to 400,000 per cm. The index is at 1550 nm, from that spectrum alone. The index leaves out the defects' absorption, below the Tauc gap or under 0.25 eV in r²SCAN. A nearly gapless cell's index can be a fifth from the others'.", "check_against_measurements": {"summary": "Against measurements on chalcogenide films and glasses, this method's mean error, and its root-mean-square error in a change, were: density 3% low and 4% (32 cases, and 1 with no value); Young's modulus 14% low and 20% (32 cases); index 7% high and 11% (18 cases); dielectric constant κ 4% high and 24% (8 cases, and 2 with no value); Tauc gap 22% low and 29% (27 cases). Over amorphous materials of all sorts, they were 1% high and 2% for 50 bond lengths, and 1% high and 13% for 53 coordination numbers. Between like materials the Tauc gap did no better than predicting no change. There were too few cases to judge dielectric constant κ. No formation energy or thermal conductivity was compared.", "properties": {"density": {"bar": "met", "least_change_taken_as_resolved": "10%"}, "Young's modulus": {"bar": "missed, with an error in a change of 20%, against a bar of 13% and 44% for predicting no change", "least_change_taken_as_resolved": "22%"}, "refractive index": {"bar": "missed, with an error in a change of 11%, against a bar of 3.5% and 22% for predicting no change", "least_change_taken_as_resolved": "13%"}, "mean bond length": {"bar": "missed, with an error in a change of 2.7% among films, against a bar of 2% and 22% for predicting no change", "least_change_taken_as_resolved": "4%"}, "mean coordination number": {"bar": "missed, with an error in a change of 13% (15% among films), against a bar of 10% and 69% for predicting no change", "least_change_taken_as_resolved": "17%"}}, "failed": {"Tauc gap, between like materials": "an error in a change of 29%, against a bar of 9% and 24% for predicting no change"}}, "atoms_in_the_cell": {"As": 30, "Se": 14, "Te": 56}, "density_g_per_cm3": 5.431, "youngs_modulus_gpa": 22.184, "mean_coordination": 2.4, "mean_bond_length_angstrom": 2.661, "formation_energy_ev_per_atom": 0.087, "refractive_index": 4.509, "tauc_gap_ev": 0.642, "bulk_modulus_gpa": 16.289, "shear_modulus_gpa": 8.713, "hse06_gap_between_levels_at_gamma_ev": 0.285, "failures": ["It gave no response to a field. Its gap in r²SCAN is under 0.25 eV, which is too narrow for a finite field."], "structure_from_the_learned_potential": {"cubic_cell_side_angstrom": 14.705, "positions_angstrom": {"As": [[14.502, 9.825, 9.342], [1.32, 10.728, 3.372], [5.371, 4.18, 5.934], [9.719, 9.954, 13.919], [11.456, 6.68, 8.283], [10.39, 0.369, 1.156], [13.328, 8.095, 3.279], [14.349, 9.99, 13.78], [1.803, 0.906, 2.441], [5.313, 11.982, 4.671], [7.329, 8.994, 1.934], [13.657, 13.368, 2.664], [14.617, 6.341, 0.34], [2.178, 3.397, 2.739], [8.095, 2.191, 0.156], [8.581, 7.756, 13.72], [5.251, 5.025, 1.543], [11.71, 1.262, 10.462], [0.847, 1.9, 11.798], [7.083, 11.035, 9.031], [0.887, 11.312, 11.006], [3.976, 2.719, 9.783], [7.24, 6.974, 8.131], [6.164, 0.866, 7.655], [10.103, 5.451, 6.577], [1.006, 2.804, 14.127], [3.059, 4.003, 13.449], [10.781, 9.695, 5.887], [6.811, 10.762, 11.567], [8.264, 11.039, 0.919]], "Se": [[1.742, 13.045, 9.63], [3.109, 1.167, 11.526], [13.213, 7.727, 7.067], [2.548, 0.938, 0.196], [9.183, 7.402, 1.325], [1.9, 3.738, 5.081], [9.213, 0.047, 3.163], [9.139, 11.187, 11.965], [6.198, 1.8, 9.9], [14.072, 1.05, 2.143], [7.194, 2.661, 6.323], [9.392, 0.649, 10.613], [3.23, 5.719, 0.437], [4.577, 3.041, 2.777]], "Te": [[6.939, 5.975, 4.756], [12.746, 8.307, 0.502], [0.049, 5.836, 5.858], [4.928, 12.58, 9.15], [13.718, 4.918, 13.062], [9.234, 3.793, 8.634], [9.879, 0.576, 8.067], [5.026, 5.509, 8.237], [6.549, 14.155, 1.888], [3.356, 11.477, 6.377], [10.608, 2.218, 4.245], [6.031, 13.284, 11.649], [1.878, 8.101, 6.043], [13.984, 8.196, 11.433], [9.533, 4.305, 2.743], [8.577, 14.378, 14.024], [0.209, 2.011, 8.176], [14.395, 13.302, 7.885], [4.807, 14.457, 4.105], [10.417, 12.475, 8.224], [11.491, 3.947, 10.251], [0.745, 12.069, 1.113], [1.998, 8.398, 8.789], [4.535, 10.597, 2.256], [0.865, 4.77, 8.442], [11.391, 4.389, 0.599], [3.098, 9.961, 11.582], [8.351, 10.239, 4.997], [12.152, 3.946, 6.042], [10.154, 11.285, 2.72], [10.691, 7.568, 4.348], [10.197, 8.999, 8.408], [1.466, 8.237, 2.555], [9.566, 3.455, 13.099], [4.682, 6.845, 3.459], [7.856, 12.705, 6.126], [3.531, 1.38, 7.538], [12.479, 12.724, 10.102], [6.092, 8.375, 14.407], [14.425, 14.344, 12.566], [2.125, 9.201, 14.158], [14.434, 1.555, 5.377], [13.664, 5.019, 2.4], [5.653, 9.083, 8.032], [7.935, 7.237, 10.677], [4.548, 12.688, 0.505], [4.755, 6.698, 11.467], [13.534, 10.564, 4.309], [5.785, 2.577, 13.755], [6.846, 4.789, 12.12], [12.252, 1.287, 13.075], [11.823, 12.804, 0.786], [12.374, 14.334, 5.74], [11.283, 7.812, 11.62], [2.092, 5.636, 11.646], [1.682, 13.611, 5.562]]}}, "structure_relaxed_by_dft": {"cubic_cell_side_angstrom": 14.751, "positions_angstrom": {"As": [[14.46, 9.635, 9.378], [1.667, 10.987, 3.337], [5.301, 3.997, 5.992], [10.357, 10.503, 13.777], [11.668, 6.714, 8.054], [10.225, 0.409, 1.491], [13.662, 8.488, 3.402], [14.504, 10.502, 14.188], [1.851, 0.905, 2.507], [5.082, 12.018, 4.849], [7.827, 8.673, 1.412], [13.697, 13.812, 3.159], [14.724, 6.489, 0.521], [2.282, 3.388, 2.75], [8.125, 2.13, 0.254], [9.247, 8.439, 13.08], [5.316, 4.929, 1.349], [11.861, 1.222, 10.577], [0.902, 1.526, 11.87], [6.933, 11.085, 8.982], [0.636, 11.329, 10.999], [3.882, 2.479, 10.013], [6.992, 6.955, 7.951], [6.166, 0.828, 7.758], [10.153, 5.536, 6.489], [1.223, 2.535, 14.156], [3.018, 3.959, 13.2], [10.704, 9.645, 5.788], [7.139, 10.99, 11.697], [8.573, 10.988, 0.715]], "Se": [[1.477, 13.09, 9.567], [3.166, 0.727, 11.58], [13.263, 7.87, 6.676], [2.72, 0.861, 0.258], [9.425, 7.215, 0.373], [2.039, 3.607, 5.141], [9.03, 14.742, 3.431], [9.49, 11.6, 11.818], [6.201, 1.822, 9.989], [14.212, 1.272, 2.156], [7.204, 2.611, 6.444], [9.512, 0.712, 10.551], [3.27, 5.599, 0.235], [4.672, 3.038, 2.735]], "Te": [[6.953, 5.751, 4.788], [13.022, 8.638, 0.716], [0.211, 5.913, 5.891], [4.813, 12.618, 9.451], [13.649, 5.084, 13.295], [9.46, 4.038, 8.75], [9.809, 0.336, 8.054], [4.895, 5.413, 8.237], [6.488, 14.139, 2.014], [3.238, 11.48, 6.75], [10.545, 2.345, 4.131], [6.26, 13.425, 11.776], [2.001, 8.293, 6.227], [13.599, 8.307, 11.554], [9.437, 4.501, 2.572], [8.43, 14.304, 14.334], [0.087, 2.025, 8.207], [14.252, 13.316, 7.923], [4.808, 14.554, 4.446], [10.439, 12.35, 8.247], [11.684, 3.925, 10.397], [1.009, 12.179, 1.045], [1.84, 8.138, 9.028], [4.846, 10.268, 2.012], [0.703, 4.955, 8.489], [11.568, 4.128, 0.722], [3.064, 10.665, 11.823], [8.264, 9.845, 4.861], [12.21, 4.079, 5.749], [10.236, 11.306, 2.765], [10.385, 7.536, 4.231], [10.182, 8.9, 8.287], [1.535, 8.342, 2.889], [9.729, 3.218, 13.217], [4.888, 6.811, 3.317], [7.349, 12.276, 6.16], [3.566, 1.415, 7.605], [12.406, 12.722, 10.214], [5.709, 8.79, 14.527], [14.41, 14.141, 12.751], [1.774, 8.906, 13.592], [14.638, 1.787, 5.425], [13.63, 5.245, 2.541], [5.452, 9.15, 7.957], [7.501, 7.457, 10.529], [4.438, 12.699, 0.737], [5.082, 6.766, 11.728], [14.044, 10.907, 4.491], [5.841, 2.683, 13.786], [7.064, 4.77, 12.242], [12.22, 1.166, 13.197], [11.968, 13.03, 1.235], [12.299, 14.607, 5.311], [10.934, 7.353, 11.363], [1.334, 5.345, 11.773], [1.596, 13.525, 5.695]]}}, "run_times": ["melt and quench on a learned NEP in LAMMPS, and an anneal on PET-MAD-S 1.6, 6 runs (100 atoms): 722 to 1,106 s each on 4 vCPUs (AMD EPYC, Intel Xeon).", "r²SCAN+rVV10 relaxation in VASP, 6 runs (100 atoms): 1,091 to 2,150 s each on 16 vCPUs (AMD EPYC, Intel Xeon).", "a step, with no result, 4 runs: 64 to 8,920 s each on 16 vCPUs (AMD EPYC, Intel Xeon).", "r²SCAN+rVV10 elastic constants in VASP, 6 runs (100 atoms): 858 to 1,931 s each on 16 vCPUs (AMD EPYC, Intel Xeon).", "HSE06 levels in VASP, 4 runs (100 atoms): 235 to 1,414 s each on 16 vCPUs (AMD EPYC, Intel Xeon).", "r²SCAN optical spectrum in VASP, 4 runs (100 atoms): 419 to 938 s each on 16 vCPUs (AMD EPYC, Intel Xeon)."]}